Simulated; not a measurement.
{"film": "amorphous Y₂Si₂O₇", "guest": "In", "charge": "+1", "method": "Plane-wave PAW DFT in our DFT code, at Γ, in fixed periodic cells with one added atom of the guest. Many starts were proposed by a learned potential, and r²SCAN found every structure here, with a cutoff of 330 eV, coarse grids and a held total spin. Energies are single points at those structures, with a free spin and the program's search for lower electronic states, in r²SCAN, r²SCAN+rVV10 and PBEsol at 570 eV, and in HSE06 and DD-PBE0 at 510 eV. (The cutoffs are smooth, and the program's warnings quote their upper ends, 10% higher.) Another method may prefer another site, spin or path than r²SCAN's. DD-PBE0 is PBE0 with 1/ε∞ of exact exchange, here 0.32. A full shell with a wide gap was tested for a magnetic state only in r²SCAN. There is no spin–orbit coupling, and no thermal or zero-point term. A cell's highest filled and lowest empty Kohn–Sham levels are given where they lie at the guest, shifted for its images, which can put them outside the gap.", "cells": "The film is modelled by 5 periodic cells, with no surface, which were chosen from 8 for a low energy and a wide gap. They were quenched from the melt, with springs to keep hot anions from pairing: 5 by the learned potential NEP89, under 1 GPa, at a median of about 9 K/ps. The learned potential PET-MAD-S 1.6 then annealed each briefly and kept whichever of 210 or more local disturbances lowered it, and r²SCAN+rVV10 relaxed it to zero stress. This record uses 2 of them.", "check_against_measurements": "This film and charge haven't been checked. In the method's main check, which it missed, singly charged ions' barriers in SiO₂ and As₂Se₃ were about a quarter too low. Six looser comparisons were from 56% too low to 31% too high, and four disputed or doubtful measurements were missed by factors of 2 to 9.", "known_errors": "Cells' barriers scatter by a median 21% of their mean. A missed chain leaves a barrier too high, and a missed site too low. Searched twice as hard from another seed, 11 barriers under 2.8 eV moved by a mean of 7% (37% at worst). Higher ones are usually too high: 11 moved by a mean of 12% (39% at worst), mostly downwards. The RPA, at r²SCAN's structures, differed from 113 full shells' barriers by a mean of 4%, and VASP's r²SCAN from 14 barriers by 1%. In cells four times as large, 9 barriers at charge +1 moved by a mean of 1.4%, and 3 other saddles weren't found again. Real films have rarer and deeper traps, and other defects, than a few small cells do.", "film_alone": {"atoms_in_a_cell": {"O": 70, "Si": 20, "Y": 20}, "density_g_per_cm3": 4.04, "r²SCAN_permittivity_at_Γ_as_a_median_of_three_cells": {"static": 10.99, "optical": 3.09}, "gap_at_Γ_eV": {"r²SCAN": 4.9, "r²SCAN+rVV10": 4.79, "PBEsol": 4.26, "HSE06": 6.02, "DD-PBE0": 7.46}}, "definitions": "A cell's barrier is the highest top on the lowest chain of hops found that takes the guest from its lowest site to a site at least 10 Å away, and counts from the lowest site. The search, in r²SCAN, pulled the guest from the low sites in many directions, ran elastic bands between some of them, converged the saddles that mattered, and relaxed to both sides of each. The other methods were run only at the first site and r²SCAN's one or two highest tops, so they can miss their own highest. It's that atom's own barrier, with no field and no other defect. The charge is the whole cell's, and the barrier has no correction for its images. The film's strain energy is that of its atoms as they stand, with the guest taken away, over the untouched film. Its lasting change compares the last site with the first, each emptied and relaxed. Two of the film's atoms count as bonded up to 0.33 Å over their covalent radii's sum, unless both are Si, Ge, B or P and they share two or more N, O or C neighbours. A bond is listed as broken or made only if their distance also changes by over 0.5 Å, and a metal's contacts with metals, Si or Ge aren't listed.", "this_charge's_mean_energy_over_the_stablest_at_mid-gap_eV": {"HSE06": 1.59}, "mean_barrier_eV": {"r²SCAN": 2.89, "r²SCAN+rVV10": 2.89, "PBEsol": 2.61, "HSE06": 2.88, "DD-PBE0": 2.87}, "methods_spread_percent_of_r²SCAN's": 10, "methods_agree_on_the_cells'_order": true, "rates": {"about": "log₁₀ of the rate a second of such a move, from each method's mean barrier, with an assumed prefactor of 10¹³ a second, no field, and the film and the charge unchanged. An error of 0.2 eV is 1.5 powers of ten at 400 °C.", "100 °C": {"r²SCAN": -26.0, "r²SCAN+rVV10": -26.0, "PBEsol": -22.3, "HSE06": -25.9, "DD-PBE0": -25.8, "r²SCAN's_slowest_and_fastest_cells": [-37.9, -14.2]}, "400 °C": {"r²SCAN": -8.6, "r²SCAN+rVV10": -8.6, "PBEsol": -6.5, "HSE06": -8.6, "DD-PBE0": -8.5, "r²SCAN's_slowest_and_fastest_cells": [-15.2, -2.1]}}, "by_cell": {"cell 1": {"search": "3 paths that a learned potential proposed, 520 pulls and 12 bands met 121 sites and 17 converged saddles, in 17,451 force calls, of which the last 9,216 gained little or nothing.", "barrier_eV": {"r²SCAN": 3.77, "r²SCAN+rVV10": 3.78, "PBEsol": 3.41, "HSE06": 3.69, "DD-PBE0": 3.67}, "r²SCAN": {"lowest_site": {"film's_bonds_changed": "none", "neighbours_Å": "O 2.24", "guest's_Bader_charge_e": 0.83, "cell's_moment_μB": 0, "highest_filled_level": {"over_the_film's_valence_edge_eV": 0.9, "share_on_the_guest": 0.47}, "film's_strain_energy_eV": 0.63, "atoms_within_3.6_Å_of_the_guest_xyz": "O -1.53 1.63 0.02; O 0.81 1.65 -2.03; O -1.46 0.04 -2.44; O 1.48 -1.06 -2.27; O 2.77 1.18 0.81; O 0.72 2.78 1.23; O -1.28 -1.84 2.21; Si 0.30 -1.93 2.57; O 0.90 -0.51 3.08; O 1.09 -2.79 1.40; O -1.81 1.08 2.57; O -2.88 -1.52 -0.72; Si -2.20 2.10 1.40; Y 2.99 0.39 -1.68; Si -2.34 -1.27 -2.21; Y -1.68 2.25 -2.09"}, "highest_top": {"distance_from_the_lowest_site_Å": 8.8, "film's_bonds_changed_since_then": {"broken": {"Y–O": 9}, "made": {"Y–O": 9}}, "neighbours_Å": "O 2.24, O 2.38, O 2.47, O 2.50, Y 2.87", "guest's_Bader_charge_e": 0.86, "cell's_moment_μB": 0, "highest_filled_level": {"over_the_film's_valence_edge_eV": 1.5, "share_on_the_guest": 0.42}, "lowest_empty_level": {"over_the_film's_valence_edge_eV": 4.46, "share_on_the_guest": 0.26}, "film's_strain_energy_eV": 3.02, "atoms_within_3.6_Å_of_the_guest_xyz": "O 0.66 -1.27 1.72; O -1.43 -1.89 -0.11; O -1.81 0.10 1.68; O 1.13 0.23 -2.22; O -0.68 2.57 0.64; Y 1.41 2.20 -1.20; Si -2.41 -1.29 1.11; O 2.13 -2.18 -0.23; Si 1.44 -2.55 1.21; Y 0.14 0.02 3.35; O 2.27 2.62 0.79"}, "hops": [{"top_eV": 3.73, "neighbours_at_the_top_Å": "O 2.13, O 2.28, O 2.53, O 2.60, O 2.63, Y 3.01", "next_site_eV": 3.44, "neighbours_there_Å": "O 2.16, O 2.47, O 2.52, O 2.54, O 2.59, Y 3.09", "guest_moves_Å": 6.0, "film's_largest_move_Å": 1.8, "lesser_sites_passed": 2}, {"top_eV": 3.77, "neighbours_at_the_top_Å": "O 2.24, O 2.38, O 2.47, O 2.50, Y 2.87", "next_site_eV": 0.0, "neighbours_there_Å": "O 2.24", "guest_moves_Å": 6.1, "film's_largest_move_Å": 1.8, "lesser_sites_passed": 1}], "film's_bonds_changed_at_the_end": "none", "lasting_change_in_the_film_eV": 0.0}}, "cell 2": {"search": "257 pulls and 16 bands met 67 sites and 18 converged saddles, in 8,464 force calls, of which the last 3,869 gained little or nothing.", "barrier_eV": {"r²SCAN": 2.01, "r²SCAN+rVV10": 2.0, "PBEsol": 1.81, "HSE06": 2.07, "DD-PBE0": 2.07}, "r²SCAN": {"lowest_site": {"film's_bonds_changed": "none", "neighbours_Å": "O 2.31, O 2.38, O 2.67, Y 3.15", "guest's_Bader_charge_e": 0.83, "cell's_moment_μB": 0, "highest_filled_level": {"over_the_film's_valence_edge_eV": 0.3, "share_on_the_guest": 0.47}, "film's_strain_energy_eV": 0.78, "atoms_within_3.6_Å_of_the_guest_xyz": "O 1.51 -1.74 -0.13; O -0.71 -1.80 -1.38; O -0.18 2.36 -1.23; O 1.01 0.42 -2.52; O 0.44 -0.28 2.84; Si 0.53 -2.76 -0.91; Y -1.41 1.05 2.62; O 2.90 -0.04 1.42; Si 0.04 3.32 0.12; O -0.90 2.91 1.34; Si 0.20 1.89 -2.74; O -3.31 -0.74 0.14; Si 2.01 0.08 2.79; O 1.53 3.04 0.72"}, "highest_top": {"distance_from_the_lowest_site_Å": 2.9, "film's_bonds_changed_since_then": {"broken": {"Y–O": 2}, "made": {"Y–O": 3}}, "neighbours_Å": "O 2.19, O 2.26, O 2.45, Y 2.84", "guest's_Bader_charge_e": 0.87, "cell's_moment_μB": 0, "highest_filled_level": {"over_the_film's_valence_edge_eV": 0.51, "share_on_the_guest": 0.45}, "lowest_empty_level": {"over_the_film's_valence_edge_eV": 4.24, "share_on_the_guest": 0.29}, "film's_strain_energy_eV": 2.2, "atoms_within_3.6_Å_of_the_guest_xyz": "O -0.61 1.49 1.48; O 1.93 0.62 1.00; O -2.40 0.46 -0.15; O -1.39 -1.32 -1.97; Y 1.91 -2.10 0.03; Si -2.23 0.14 -1.79; Si -2.24 1.63 1.05; O 0.83 -1.79 2.26; O -1.35 1.33 -2.33; Si 2.28 2.02 0.30; O 1.91 2.17 -1.27; O -0.32 -3.34 0.48; Si -0.18 -2.04 -2.84; Si 0.30 2.63 2.35; O 1.35 3.13 1.10; O 0.98 -2.82 -1.99"}, "hops": [{"top_eV": 2.01, "neighbours_at_the_top_Å": "O 2.19, O 2.26, O 2.45, Y 2.84", "next_site_eV": 0.88, "neighbours_there_Å": "O 2.31, O 2.40, O 2.62, Y 3.06, Y 3.24", "guest_moves_Å": 6.1, "film's_largest_move_Å": 0.7, "lesser_sites_passed": 1}, {"top_eV": 1.86, "neighbours_at_the_top_Å": "O 2.30, O 2.52, O 2.63, Si 2.84", "next_site_eV": 1.42, "neighbours_there_Å": "O 2.23, O 2.27, O 2.37, O 2.65, Y 3.06, Y 3.08", "guest_moves_Å": 2.8, "film's_largest_move_Å": 0.9, "lesser_sites_passed": 1}, {"top_eV": 1.82, "neighbours_at_the_top_Å": "O 2.24, O 2.25, O 2.36, Y 3.02, Y 3.10", "next_site_eV": 1.51, "neighbours_there_Å": "O 2.19, O 2.25, O 2.38, Y 3.00, Y 3.16", "guest_moves_Å": 0.1, "film's_largest_move_Å": 1.3}, {"top_eV": 1.72, "top_is": "the highest point of a pull or a band, as no saddle converged", "neighbours_at_the_top_Å": "O 2.16, O 2.30, O 2.43, O 2.53, Y 3.04, Y 3.13", "next_site_eV": 1.48, "neighbours_there_Å": "O 2.12, O 2.37, O 2.41, O 2.56, Y 3.03, Y 3.15", "guest_moves_Å": 0.3, "film's_largest_move_Å": 1.3}, {"top_eV": 2.0, "neighbours_at_the_top_Å": "O 2.11, O 2.32, O 2.67, Y 3.02", "next_site_eV": 1.06, "neighbours_there_Å": "O 2.31, O 2.32, O 2.36, Y 3.48", "guest_moves_Å": 3.1, "film's_largest_move_Å": 1.5, "lesser_sites_passed": 3}], "film's_bonds_changed_at_the_end": {"broken": {"Y–O": 9}, "made": {"Y–O": 10, "Si–O": 1}}, "lasting_change_in_the_film_eV": 0.51}}}, "doubts": ["Some of these results are doubtful; see the notes after them."], "notes_on_the_results": {"doubts": ["In cell 2 the guest leaves the film damaged, so a lower way probably exists, which may be a collective one."]}, "run_times": ["further relaxations at one charge, in r²SCAN at the searches' cutoff, in our DFT code, 2 runs (111 atoms): 50 to 69 s each on one H100.", "a stretch of the search for hops, in r²SCAN at the searches' cutoff, in our DFT code, 4 runs (111 atoms): 339 to 1,021 s each on one H100.", "searches for saddles and their ends with a learned potential, and not DFT, 2 runs (111 atoms): 534 to 656 s each on one shared H100.", "saddles from proposed paths, in r²SCAN at the searches' cutoff, in our DFT code (111 atoms): 53 s on one H100.", "single points in r²SCAN, with the search for lower states, in our DFT code, 6 runs (110 to 111 atoms): 126 to 1,089 s each on 8 vCPUs (AMD EPYC 9755).", "single points in r²SCAN, then r²SCAN+rVV10, then PBEsol, with the search for lower states, in our DFT code, 6 runs (111 atoms): 140 to 222 s each on 8 vCPUs (AMD EPYC 9755).", "single points in HSE06, then DD-PBE0, with the search for lower states, in our DFT code, 6 runs (111 atoms): 16 to 34 s each on one H100.", "relaxations of the film with the guest taken out, in r²SCAN at the searches' cutoff, in our DFT code, 2 runs (110 atoms): 333 to 380 s each on 4 vCPUs (AMD EPYC 9755)."]}